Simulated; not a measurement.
{"formula": "ZrTi4Rh", "space_group": "C2/m", "property": "a calculation that gave no result", "of": {"calculation": "magnetocrystalline anisotropy", "settings": {"functional": "r2SCAN", "self-consistent": false}}, "method": {"name": "magnetocrystalline anisotropy, for the crystal as relaxed in r²SCAN", "program": "dft"}, "caution": "The crystal's structure or ground state is in some doubt; see the notes after the results.", "structure": {"cell": {"a": 9.755, "b": 4.573, "c": 5.539, "beta": 122.79}, "sites": [["Zr", "2a", 0, 0, 0], ["Ti", "4i", 0.3004, 0, 0.6612], ["Ti", "4i", 0.3435, 0, 0.1862], ["Rh", "2c", 0, 0, 0.5]], "relaxed_in": "r²SCAN", "starting_structure": "a calculated one from the Alexandria database"}, "ground_state": {"method": "r²SCAN", "program": "dft", "energy_above_hull_meV_per_atom": 67, "magnetic_order": "antiferromagnetic", "kind_of_order_is_decided_in_this_method": false}, "notes_on_the_results": {"notes": ["The anisotropy is not settled, since the spins' response to spin–orbit coupling could not be solved.", "The remaining notes are on the crystal's structure and ground state.", "The magnetic order is undecided, since the lowest states are too close to rank with confidence. DFT often gives a metal weak moments that the real one lacks, so this one's may not be real."]}, "run_times": {"this_calculation": ["r²SCAN single point with force-theorem magnetic anisotropy, stopped by an error (6 atoms, 384 k-points, spin-polarised): 63 s on 16 vCPUs (AMD EPYC)."]}}